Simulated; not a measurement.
{"formula": "BaPt2Cu", "space_group": "R3m", "property": "plasma frequency and Fermi velocity", "method": {"name": "r²SCAN", "program": "The DFT code and BoltzTraP2 26.3.1", "known_error": "In our tests on 28 metals, its plasma frequencies missed the measured ones by 13% in the median and were mostly too high, most of all in the magnets Fe and FeSn, at 1.7 and 2.6 times the measured."}, "notes": ["BoltzTraP2 interpolated the bands from 638 irreducible k-points. The sums over the Fermi surface are at 300 K, without spin–orbit coupling. The plasma frequency is Drude's, unscreened. All electrons are taken to have one mean free path λ, which isn't calculated. Correlations that make electrons heavier are left out."], "structure": {"cell": {"a": 4.477, "c": 16.171}, "sites": [["Ba", "3a", 0, 0, 0], ["Pt", "3a", 0, 0, 0.1864], ["Pt", "3a", 0, 0, 0.5055], ["Cu", "3a", 0, 0, 0.8184]], "relaxed_in": "r²SCAN", "starting_structure": "a calculated one from the Alexandria database"}, "values": {"plasma_frequency_eV": 4.21, "rms_fermi_velocity_1e5_m_per_s": 4.53, "resistivity_times_mean_free_path_1e-16_ohm_m2": 15.0, "lowest_plasma_frequency_eV": 2.5, "highest_plasma_frequency_eV": 4.85, "resistivity_times_mean_free_path_along_best_axis_1e-16_ohm_m2": 10.9, "resistivity_times_mean_free_path_along_worst_axis_1e-16_ohm_m2": 60.6}, "ground_state": {"method": "r²SCAN", "program": "dft", "energy_above_hull_meV_per_atom": 101, "magnetic_order": "none"}, "notes_on_the_results": {"notes": ["The plasma frequency is 4.85 eV in the ab plane and 2.50 along c, with a root mean square of 4.21. On their own k-mesh, these sums have 0.77 states per eV and atom at the Fermi level.", "The resistivity times λ is 10.9 × 10⁻¹⁶ Ω m² in the ab plane and 60.6 along c, with a harmonic mean of 15.0."]}, "run_times": {"this_property": ["r²SCAN single point with band energies, 4 runs (4 atoms, 675 k-points): from 19 s (bands at 101 k-points) to 35 s (bands at 320 k-points) on 4 vCPUs (AMD EPYC), summing to 1.8 min.", "r²SCAN single point with band energies (4 atoms, 675 k-points, bands at 638 k-points): 11 s on 16 vCPUs (AMD EPYC).", "BoltzTraP2, band interpolation and Boltzmann transport, 3 runs (4 atoms, 3 bands): from 7 s (101 irreducible k-points) to 9 s (638 irreducible k-points) on 4 vCPUs (Intel Xeon), summing to 24 s.", "Together these used 12 vCPU-minutes."]}}